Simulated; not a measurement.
{"formula": "Co2RhSe4", "space_group": "P-1", "property": "magnetic moments under pressure", "method": {"name": "r²SCAN, from cells of slightly less and more volume with the shape and atoms relaxed, at 0 K", "program": "dft", "known_error": "In our tests of r²SCAN on three strongly magnetic metals, the net moment's fall with pressure was within 12% of the measured one in two of them, but three times too small in YFe₂, and in 29 crystals whose d ln m/d ln V was 1 or more, another meta-GGA found no magnetic order in half, and typically differed by a factor of two in the rest."}, "notes": ["The remaining notes are on the crystal's structure and ground state.", "Without a U, r²SCAN can turn an insulating sulfide or selenide with moments into a metal, as r²SCAN did GaV₄S₈ in our tests, though most such metals had no gap in HSE06 either.", "r²SCAN can give a metal moments that are too large, or that the real one lacks, and can choose the wrong order."], "values": {"log_moment_slope_with_log_volume": 2.0, "hydrostatic_bulk_modulus_GPa": 86.3}, "structure": {"cell": {"a": 3.82, "b": 5.992, "c": 6.03, "alpha": 66.06, "beta": 76.98, "gamma": 86.21}, "sites": [["Co", "2i", 0.3768, 0.3242, 0.4401], ["Rh", "1a", 0, 0, 0], ["Se", "2i", 0.0754, 0.4503, 0.7645], ["Se", "2i", 0.4044, 0.0279, 0.2637]], "relaxed_in": "r²SCAN", "starting_structure": "a calculated one from the Alexandria database"}, "ground_state": {"method": "r²SCAN", "program": "dft", "energy_above_hull_meV_per_atom": 42, "magnetic_order": "antiferromagnetic"}, "notes_on_the_results": {"notes": ["With 2% less and more volume (steps of 0.02 in ln V), and the shape and atoms relaxed, in the same magnetic order, the pressure changes by +1.82 and −1.63 GPa, which is a bulk modulus of 86.3 GPa. Each 1% of volume changes a by 0.24%, b by 0.26% and c by 0.43%, and the angles too.", "The integral of the spin density's size, which is 0.44 μB per atom, changes by −3.92% when squeezed and by +4.09% when stretched, so d ln m/d ln V is 2.00."]}, "run_times": {"this_property": ["r²SCAN relaxation in a fixed cell, 9 runs (14 atoms, 416 k-points, spin-polarised): from 58 s (5 steps) to 2.1 min (4 steps) on 16 vCPUs, summing to 15 min."]}}